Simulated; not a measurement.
{"formula": "MnIrGe", "space_group": "P-62m", "property": "Bader charges", "method": {"name": "r²SCAN, with Bader's analysis of the density", "program": "our DFT code", "known_error": "In our tests on over 100 crystals, our DFT code's and VASP's mean charges of an element differed by 0.01 e in the median, and by about 0.3 e at most, in perchlorates, where our DFT code's match a calculation with all the electrons."}, "notes": ["Sites are numbered by element in the order of the structure's list, and are given only where an element's atoms differ by 0.05 e or more.", "A Bader charge is not an oxidation state: in a salt it's usually smaller, and in an alloy it also counts how the atoms share the space.", "Our own script averages the atoms' charges, and gives any maximum of the density on a bond between two like atoms of a non-metal or metalloid to those atoms.", "Electrons between the atoms, as in an electride, count as an atom's unless the density has a maximum there.", "The values leave out spin–orbit coupling.", "The remaining notes are on the crystal's structure and ground state.", "r²SCAN can give a metal moments that are too large, or that the real one lacks, and can choose the wrong order.", "r²SCAN's large moments on Mn made several metals' volumes over 5% too large in our tests."], "structure": {"cell": {"a": 6.49, "c": 3.706}, "sites": [["Mn", "3f", 0.411, 0, 0], ["Ir", "3g", 0.743, 0, 0.5], ["Ge", "1a", 0, 0, 0], ["Ge", "2d", "1/3", "2/3", 0.5]], "relaxed_in": "r²SCAN", "starting_structure": "a calculated one from the Open Quantum Materials Database"}, "values": {"mean_charges_e": {"Mn": 0.95, "Ir": -0.97, "Ge": 0.02}, "charges_of_unlike_sites_e": {"Ge1": 0.32, "Ge2": -0.12}, "mean_basin_volumes_Å3": {"Mn": 11.2, "Ir": 19.7, "Ge": 14.2}}, "ground_state": {"method": "r²SCAN", "program": "our DFT code", "energy_above_hull_meV_per_atom": 7, "magnetic_order": "ferromagnetic"}, "notes_on_the_results": {"notes": ["The remaining notes are on the crystal's structure and ground state.", "The crystal lies 7 meV per atom above another structure of this formula, one built by analogy with a form of MnRhGe, in space group Ima2."]}, "run_times": {"this_property": ["Our DFT code, r²SCAN single point with Bader charges (9 atoms, 832 k-points, spin-polarised): 2.3 min on 4 vCPUs (AMD EPYC)."]}}